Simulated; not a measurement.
{"formula": "Ba3SnI2", "space_group": "C2/m", "property": "electric field gradients and quadrupole couplings", "method": {"name": "r²SCAN+rVV10", "program": "dft", "known_error": "In our tests on 74 crystals, 83 quadrupole couplings of various elements lay typically 10% from the measured ones, and within 25% four times in five, though small ones can be far off."}, "notes": ["The gradients are for atoms at rest. Vzz is the tensor's principal value of largest size. A coupling is the size of eQVzz/h, for the isotope's tabulated quadrupole moment Q (Stone, IAEA, INDC(NDS)-0833, 2021). A site's number counts its element's sites in the structure's order.", "Spin–orbit coupling is left out, which can move the gradients at and beside Sn and I. In our tests it moved some heavy elements' by next to nothing, and Bi's in Bi₂Se₃ by over half."], "caution": "Some of these results are doubtful; see the notes after them.", "structure": {"cell": {"a": 8.829, "b": 15.254, "c": 8.657, "beta": 109.58}, "sites": [["Ba", "4i", 0.2805, 0, 0.778], ["Ba", "8j", 0.2459, 0.3224, 0.771], ["Sn", "4g", 0, 0.3316, 0], ["I", "2a", 0, 0, 0], ["I", "2d", 0, 0.5, 0.5], ["I", "4h", 0, 0.1553, 0.5]], "relaxed_in": "r²SCAN+rVV10", "starting_structure": "a calculated one from the Alexandria database"}, "values": {"sites": {"Ba1": {"Vzz_1e21_V_per_m2": 7.59, "asymmetry": 0.94, "isotope": "137Ba", "quadrupole_coupling_size_MHz": 43.3, "highest_NQR_line_MHz": 24.6}, "Ba2": {"Vzz_1e21_V_per_m2": 7.87, "asymmetry": 0.99, "isotope": "137Ba", "quadrupole_coupling_size_MHz": 44.9, "highest_NQR_line_MHz": 25.9}, "Sn": {"Vzz_1e21_V_per_m2": 2.67, "asymmetry": 0.09}, "I1": {"Vzz_1e21_V_per_m2": 4.06, "asymmetry": 0.12, "Vzz_axis": "at 69° to its shortest bond (to Ba)", "isotope": "127I", "quadrupole_coupling_size_MHz": 67.6, "highest_NQR_line_MHz": 20.2}, "I2": {"Vzz_1e21_V_per_m2": -5.23, "asymmetry": 0.45, "Vzz_axis": "along c", "isotope": "127I", "quadrupole_coupling_size_MHz": 87.0, "highest_NQR_line_MHz": 25.2}, "I3": {"Vzz_1e21_V_per_m2": -4.47, "asymmetry": 0.03, "Vzz_axis": "at 47° to its shortest bond (to Ba)", "isotope": "127I", "quadrupole_coupling_size_MHz": 74.3, "highest_NQR_line_MHz": 22.3}}}, "ground_state": {"method": "r²SCAN+rVV10", "program": "dft", "energy_above_hull_meV_per_atom": 0, "magnetic_order": "none"}, "notes_on_the_results": {"notes": ["By Löwdin's projections, I1's p orbital along the axis of Vzz holds 1.78 electrons, and the two across it 1.76 each on average; I2's p orbital along the axis of Vzz holds 1.77 electrons, and the two across it 1.78 each on average; I3's p orbital along the axis of Vzz holds 1.78 electrons, and the two across it 1.78 each on average. These counts move charge from anions to cations, so they compare only between sites with like neighbours, and to about 0.03 electron. In our tests an imbalance of under 0.2 electron followed the gradient poorly.", "Where the asymmetry is near 1, Vzz's sign and axis say little.", "The remaining notes are on the crystal's structure and ground state.", "In r²SCAN+rVV10, a gap as narrow as this crystal's is often half the real one, or less."]}, "run_times": {"this_property": ["r²SCAN+rVV10 single point with electric field gradients (12 atoms, 80 k-points): 15 s on 16 vCPUs (Intel Xeon).", "r²SCAN+rVV10 single point (12 atoms, 80 k-points): 12 s on 16 vCPUs (AMD EPYC).", "Together these used 7.2 vCPU-minutes."]}}